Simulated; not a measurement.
{"formula": "Ba(OH)Br", "space_group": "Pnma", "property": "point defect", "of": {"defect": "interstitial Br"}, "method": {"name": "HSE06 supercell at one k-point, with the atoms held where r²SCAN left them after a search in PBEsol, and corrected for its size", "program": "VASP 6.6.1, with our DFT code for the band gap and the permittivities, and pydefect 0.10.1 for the correction"}, "notes": ["Charges from +1 to −1 were calculated, in a supercell of 64 atoms whose images lie 11.6 Å apart. There, at one mean-value k-point, away from Γ, VASP relaxed twelve defect structures with PBEsol, and then, with r²SCAN, the best at each charge that the defect held. A relaxation stops, often at its first step in the second functional, once it is predicted to gain under 4 meV more in the first or 8 meV in the second, and that gain is counted. One that runs out of steps may have up to 50 meV left. The size correction (after Kumagai and Oba) uses a static permittivity of 7.3 to 12.3 by axis.", "Each charge's spin was chosen at a k-point that splits degenerate levels, and in PBEsol unless another came close there, so a higher one may be the true one. Only its likeliest places were calculated, so a lower one may have been missed. Only the nearest neighbours are listed, so longer bonds may be left out.", "The remaining notes are on the crystal's structure and ground state.", "The gap in r²SCAN is typically 20 to 30% too narrow, by our tests."], "caution": "Some of these results are doubtful; see the notes after them.", "structure": {"cell": {"a": 7.606, "b": 4.391, "c": 10.523}, "sites": [["Ba", "4c", 0.1966, 0.25, 0.0919], ["O", "4c", 0.3612, 0.25, 0.4624], ["H", "4c", 0.2645, 0.25, 0.4032], ["Br", "4c", 0.4654, 0.25, 0.8227]], "relaxed_in": "r²SCAN", "starting_structure": "a calculated one from the Materials Project"}, "values": {"host_band_gap_eV": 5.75, "stable_charges": [1, 0, -1], "transition_levels": [{"charges": "+1/0", "above_valence_band_eV": 1.99, "below_conduction_band_eV": 3.76}, {"charges": "0/-1", "above_valence_band_eV": 2.18, "below_conduction_band_eV": 3.57}]}, "ground_state": {"method": "r²SCAN", "program": "our DFT code", "energy_above_hull_meV_per_atom": 0, "magnetic_order": "none"}, "notes_on_the_results": {"notes": ["VASP then ran HSE06 on three of the defect's structures and on the perfect cell, with the atoms held. Those are the states that were stable in r²SCAN or might become so, and the hybrid hasn't tested any other charge. The valence-band top is the perfect cell's highest level, moved by r²SCAN's step from its k-point to the true top, and the gap of 5.7 eV is HSE06's by our DFT code.", "As the Fermi level rises through the gap, the defect's charge goes from +1 to 0, then −1. (+1/0) lies 1.99 eV above the valence-band top and 3.76 eV below the conduction-band bottom. (0/−1) lies 2.18 eV above the valence-band top and 3.57 eV below the conduction-band bottom.", "Counting from the valence-band top, the study from r²SCAN's energies, in the same gap, has (+1/0) at 2.03 eV; (0/−1) at 2.26 eV.", "At a charge of −1, it has 2 H at 2.26 to 2.31 Å and 2 Ba at 3.04 to 3.12 Å, and 2 Br atoms have moved 0.8 to 1.1 Å away from it. At a charge of 0, with one unpaired electron and 77% of the atoms' spin on two Br, it has 2 H at 2.22 to 2.54 Å and 2 Ba at 3.19 Å, and one Ba atom has moved 0.9 Å away from it. At a charge of +1, it has 1 O at 2.07 Å, 1 H at 2.40 Å and 1 Br at 2.51 Å, and one Ba atom has moved 0.8 Å away from it.", "The charge 0 is stable by only 0.10 eV, which is within this method's error, so it may not be stable at all. HSE06 often makes so wide a gap too narrow, by a few tenths of an eV or, in the widest, by over 2 eV, so levels may lie further from one edge or both than is given, and one just inside the true gap may be missed."], "on_the_method": {"known_error": "This sort of defect wasn't checked systematically, but donors' levels deeper than 0.1 eV were 0.3 eV from measured ones on average, and anion vacancies' 0.5 eV."}}, "run_times": {"this_property": ["Our DFT code, r²SCAN single point (16 atoms, 36 k-points): 8 s on 4 vCPUs (AMD EPYC).", "Our DFT code, HSE06 single point (16 atoms, 20 k-points): 41 s on 16 vCPUs (AMD EPYC).", "Our DFT code, r²SCAN single point with band energies (16 atoms, 72 k-points, bands at 4 k-points): 14 s on 4 vCPUs (AMD EPYC).", "Our DFT code, r²SCAN DFPT Γ-point phonons, permittivity and Born charges with their ground state (16 atoms, 36 k-points, further k-points of its own for the field's response): 35 s on 16 vCPUs (AMD EPYC).", "pydefect, finite-size charge corrections, 15 runs: 2 to 4 s each on 4 vCPUs, summing to 34 s.", "Its runs, timed or not, include those on the perfect crystal, and the semilocal search for the defect's structures."]}}